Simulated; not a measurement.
{"formula": "Li2PbTa2O7", "space_group": "I4/mmm", "property": "refractive index and optical absorption", "method": {"name": "r²SCAN by independent particles, moved to HSE06's gap, without excitons, local fields, phonons or spin–orbit coupling", "program": "dft", "known_error": "In our tests on 54 crystals with direct gaps over 1.2 eV, it missed the refractive index measured below the gap by 3% on average, while Abbe numbers were about a quarter too high, and absorption near the edge was often only half the measured."}, "notes": ["If p, d or f levels of Pb form a band edge, spin–orbit coupling mixes them, which can brighten a weak or forbidden transition, though not one that parity forbids, and can shrink the spread between polarisations.", "The onsets share the error of HSE06's gap. In our tests on 25 oxides of early transition metals to which it gave 2 to 4 eV, HSE06 missed the measured gap, mostly an edge of absorption, by 0.4 eV on average, and was usually too wide.", "The remaining notes are on the crystal's structure and ground state.", "The gap in r²SCAN is typically 20 to 30% too narrow, by our tests."], "caution": "Some of these results are doubtful; see the notes after them.", "values": {"refractive_index_at_long_wavelengths": 2.15, "electronic_permittivity": 4.63, "refractive_index_at_589_nm": 2.21, "refractive_index_at_589_nm_by_polarisation": {"across c": 2.21, "along c": 2.2}, "birefringence_at_long_wavelengths": 0.0, "birefringence_at_589_nm": 0.008, "abbe_number": 28, "onset_of_direct_absorption_at_1_per_μm_eV": 4.83, "onset_above_band_gap_eV": 1.32, "onset_of_direct_absorption_at_10_per_μm_eV": 5.05, "direct_absorption_at_589_nm_per_μm": 0, "efficiency_of_an_ideal_solar_cell_0.5_μm_thick_by_direct_absorption_percent": 0.0}, "structure": {"cell": {"a": 3.962, "c": 18.166}, "sites": [["Li", "4d", 0, 0.5, 0.25], ["Pb", "2a", 0, 0, 0], ["Ta", "4e", 0, 0, 0.3831], ["O", "2b", 0, 0, 0.5], ["O", "4e", 0, 0, 0.2804], ["O", "8g", 0, 0.5, 0.1079]], "relaxed_in": "r²SCAN", "starting_structure": "a calculated one, made by putting other elements into a structure from the Materials Project or the Crystallography Open Database and relaxing it with the learned potential PET-OMat"}, "ground_state": {"method": "r²SCAN", "program": "dft", "energy_above_hull_meV_per_atom": 25, "magnetic_order": "none"}, "notes_on_the_results": {"notes": ["Every transition is moved up by 1.03 eV, which makes the least direct gap 4.38 eV, as in HSE06. The band gap in HSE06 is 3.51 eV, and without phonons nothing is absorbed between the two.", "The transition across r²SCAN's least direct gap, at Γ, is forbidden or nearly so: its Kane energy 2|p|²/m is under 0.01 eV. The first transition at that point whose mean Kane energy is 1 eV or more lies 0.53 eV higher.", "Direct absorption that is under 1 per μm, but can still matter in a thick piece, begins at the least direct gap of 4.38 eV.", "Some polarisation reaches 1 per μm at 4.80 eV, and at 5.48 eV all of them do, a spread of 0.68 eV. By axis, it is first reached at 4.80 eV across c and 5.48 eV along c.", "Up to 11 eV, the mean ε₂, smoothed by 0.1 eV, has a peak of 9.4 at 6.6 eV.", "Spin–orbit coupling, which is left out, narrows the least direct gap by 0.06 eV, and may move the onsets by as much."]}, "run_times": {"this_property": ["HSE06 single point with band energies (12 atoms, 64 k-points, bands at 2 k-points): 10 s on 16 vCPUs (AMD EPYC).", "r²SCAN single point with independent-particle optics (12 atoms, 147 k-points, 87 bands, k·p interpolation between the k-points): 31 s on 4 vCPUs (AMD EPYC).", "r²SCAN single point with independent-particle optics (12 atoms, 147 k-points, 1 k-point for the optics, 29 empty bands): 7 s on 4 vCPUs (AMD EPYC).", "Together these used 5.2 vCPU-minutes."]}}